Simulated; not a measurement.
{"step": "RuCl(CO)3* → Ru(CO)3* + Cl*", "face": "CsCl-type RuSi(110)", "about": "Part of a network of reactions for the thermal atomic layer deposition of RuSi on itself. The slab was cut from the crystal at rev-vdW-DF2's lattice (a = 2.931 Å), and is 6.3 Å thick, with its lowest 50% of atoms held and Ru and Si outermost. In rev-vdW-DF2 it had the lowest surface energy of 8 endings of 5 low-index faces that aren't polar, each in its smallest cell, at chemical potentials midway between those of the film's equilibria with its two neighbouring solids. In rev-vdW-DF2's tests of this slab with Cl, CO and an adatom, a finer k-mesh than the energies' moved an energy of adsorption by up to 0.03 eV (1.5%), a wider cell (where the site was the same) by 0.02 eV (1.1%), and more held layers by 0.04 eV (2.2%), where the percentages are of those energies' mean size. The film is taken to be this form of the crystal, though it may grow in another, or be amorphous.", "method": "Plane-wave PAW DFT in our DFT code. rev-vdW-DF2 made the structures and vibrations, from starts that learned potentials proposed, and r²SCAN+rVV10, optB88-vdW and RPBE are single points on those structures. optB88-vdW is close kin to rev-vdW-DF2, so their agreement shows little, and RPBE has no dispersion, so it binds large fragments too weakly. A star marks what is adsorbed. Each fragment is alone in its cell on a clean face, where a film that grows is crowded and rough. Energies are electronic, with no zero-point energy unless they say so. The slab is Ru32Si32, with its lowest 32 atoms held, in a cell of 0.97 nm² by 25 Å, with a dipole correction. Its k-mesh is 2×2 shifted for structures and 3×3 for energies, which are extrapolated from a Gaussian smearing of 0.2 eV. Each energy had a search for lower electronic states. rev-vdW-DF2's also tested for a magnet, and the other methods have spin only where it found one. Wavenumbers are with the slab held still, so by the reduced mass the stretch of a bond to one of its atoms is too low, by up to about half where that atom is much the lighter. Reactants and products are each at their lowest found, and apart, from runs that aren't among those timed here. Atoms count as bonded within 1.22 times the sum of their covalent radii plus 0.1 Å, and hollows of different stacking aren't told apart.", "search": "The learned potential PET-MAD began 18 scans and 40 guesses with the bonds half made, and refined the lowest, which it also tried at 24 other places. Another learned potential climbed from 32 copies of the lowest tops. DFT tried 3 of the lowest paths, and a lower one may exist. Moves between sites and conformers are taken to be faster than the step. One calculator jumped between all these structures, which is the likely cause of any warning on its trajectory's energy.", "known_errors": ["Against 15 barriers of small molecules on Ru, Rh, Ir and NiAl, derived from measurements (three are those of functionals that match molecular beams, one of them RPBE), the mean absolute error was 0.41 eV (46% of the mean size) in rev-vdW-DF2, 0.50 (55%) in r²SCAN+rVV10, 0.35 (39%) in optB88-vdW and 0.16 (18%) in RPBE. On average rev-vdW-DF2 put the 7 from the gas 0.56 eV (77%) too low, the 5 splittings on the surface 0.29 eV (31%) too low and the 3 recombinations 0.28 eV (22%) too high. In rev-vdW-DF2, 29 differences between them of over 0.2 eV (0.87 on average) were 58% off, and 86% had the right sign. So rev-vdW-DF2 missed our pass mark (0.2 eV and 25%, with differences under 50% off and 85% right in sign). RPBE met it. Trends between faces are barely tested. No measured case had a halogen, a precursor or a large ligand, or was on Mo or a silicide.", "In all 26 whole reactions that were checked against tabulated enthalpies (of metal halides, carbonyls and RuO₄), all four methods put the way from the gaseous precursor to the film too far uphill, by a mean 1.6 to 1.9 eV a molecule (47% to 57% of the mean size). Their spread doesn't show this error, and how it's shared among the steps is unknown.", "A random 162 steps were searched again on PET-MAD alone, about three times as hard and from another seed. In rev-vdW-DF2 its top was over 0.1 eV lower (about 14% of a typical barrier) in 24, and that much higher in 11. Only 10 of the lower ones were converged saddles that lead to the products, and those were at most 0.5 eV lower.", "As a test of the program alone, VASP made r²SCAN+rVV10 single points on the same structures for 1099 steps of smaller fragments without spin. Its barriers differed from our DFT code's by a mean 0.004 eV (0.6% of their mean size), and by at most 0.03."], "outcome": "The top is a saddle that was converged on DFT's forces, with a negative curvature along its mode. DFT relaxations from its two sides gave the structures before and after it. Those could stop at 0.05 eV/Å, so either may be a shelf and no true minimum.", "top_above_the_reactants_eV": {"rev-vdW-DF2": 0.59, "r²SCAN+rVV10": 0.65, "optB88-vdW": 0.58, "RPBE": 0.37, "range": "0.28 eV, 51% of their mean size (0.07 eV without RPBE)"}, "reaction_energy_eV": {"rev-vdW-DF2": 0.06, "r²SCAN+rVV10": 0.1, "optB88-vdW": 0.1, "RPBE": -0.03, "range": "0.13 eV, of values near zero (0.04 eV without RPBE)", "signs": "too near zero to tell"}, "rates": {"about": "By transition-state theory, at kT/h over the highest in free energy of the top and the two sides, with no tunnelling, diffusion or count of equivalent paths. Where two fragments meet, a constant is per site, and is to be multiplied by both coverages. The adsorbate's atoms vibrate harmonically on a rigid slab, with imaginary modes and those under 50 cm⁻¹ raised to that, which understates the entropy of what is loosely bound.", "°C": [200, 300, 400], "forward": {"rev-vdW-DF2_zero_point_change_to_the_top_eV": -0.01, "rev-vdW-DF2_prefactor_over_the_top_at_300_°C_per_s": "2.8e+13", "log10_rate_constant_per_s": {"rev-vdW-DF2": [7.2, 8.3, 9.1], "r²SCAN+rVV10": [6.6, 7.8, 8.7], "optB88-vdW": [7.3, 8.4, 9.2], "RPBE": [9.6, 10.3, 10.8], "range": [3.0, 2.5, 2.1], "range_without_RPBE": [0.7, 0.6, 0.5]}}, "backward": {"rev-vdW-DF2_zero_point_change_to_the_top_eV": 0.01, "rev-vdW-DF2_prefactor_over_the_top_at_300_°C_per_s": "4.9e+12", "log10_rate_constant_per_s": {"rev-vdW-DF2": [6.9, 7.9, 8.6], "r²SCAN+rVV10": [6.8, 7.8, 8.5], "optB88-vdW": [7.4, 8.3, 9.0], "RPBE": [8.2, 9.0, 9.6], "range": [1.4, 1.2, 1.1], "range_without_RPBE": [0.6, 0.5, 0.5]}}}, "in_rev-vdW-DF2": {"apart": {"RuCl(CO)3*": "Ru to 2 Ru and 1 Si; C to 1 Ru (×2); Cl to 1 Ru", "Ru(CO)3*": "Ru to 2 Ru and 2 Si; C to 1 Ru (×2)", "Cl*": "Cl to 2 Ru"}, "along_the_path": {"before": {"eV_against_the_top_on_the_structures_mesh": -0.26, "parting_Ru1–Cl8_Å": 2.45, "bonded": "Ru to 2 Ru and 2 Si; C to 1 Ru; Cl to 1 Ru"}, "top": {"eV_against_the_top_on_the_structures_mesh": 0.0, "parting_Ru1–Cl8_Å": 3.1, "bonded": "Ru to 2 Ru and 2 Si; C to 1 Ru; Cl to 1 Ru"}, "after": {"eV_against_the_top_on_the_structures_mesh": -0.12, "parting_Ru1–Cl8_Å": 3.6, "bonded": "Ru to 2 Ru and 2 Si; C to 1 Ru; Cl to 1 Ru and 1 Si"}}, "at_the_top": {"bonds_to_the_slab_Å": {"Ru1–Si(s)": [2.51, 2.58], "Ru1–Ru(s)": [2.79, 3.07], "C6–Ru(s)": [2.13], "Cl8–Ru(s)": [2.44]}, "own_bonds_Å": {"Ru1–C2": 1.91, "C2–O3": 1.15, "Ru1–C4": 1.92, "C4–O5": 1.15, "Ru1–C6": 1.98, "C6–O7": 1.18}, "bader_charge_e": -0.63, "bader_charges_e": {"Ru1": 0.45, "C2": 0.95, "O3": -1.09, "C4": 0.95, "O5": -1.09, "C6": 0.78, "O7": -1.1, "Cl8": -0.48}, "work_function_eV": {"clean": 5.14, "with_it": 5.77}, "d_band_centre_of_the_bonded_atoms_when_clean_eV": -1.33, "largest_move_of_a_slab_atom_Å": 0.12, "wavenumbers_cm-1": "84i 27 40 58 61 72 76 85 87 150 213 236 350 361 385 419 436 443 470 480 544 1809 1981 2023", "structure_Å": "Ru1 0.00 0.00 1.96; C2 -0.71 -1.22 3.24; O3 -1.14 -1.95 4.02; C4 1.14 0.86 3.24; O5 1.80 1.39 4.01; C6 -1.53 1.26 2.07; O7 -2.17 1.82 2.88; Cl8 2.39 -1.96 2.21; Si(s) 1.14 1.18 -0.02; Si(s) -0.65 -1.35 -0.06; Ru(s) 1.90 -1.27 -0.08; Ru(s) -1.51 1.18 -0.06"}}, "run_times": ["a search for a fragment's poses with the learned potential PET-MAD (72 atoms): 836 s on 16 vCPUs (AMD EPYC).", "a search for a step's saddles with the learned potential PET-MAD (72 atoms): 572 s on 16 vCPUs (AMD EPYC).", "rev-vdW-DF2 search for a saddle and its ends in our DFT code, with the learned potential PET-MAD choosing the steps, 2 runs (72 atoms): 505 to 557 s each on 16 vCPUs (AMD EPYC).", "rev-vdW-DF2 relaxation of a slab in our DFT code (64 atoms): 22 s on 16 vCPUs (AMD EPYC).", "rev-vdW-DF2 single point on a slab in our DFT code, with a search for lower electronic states, 3 runs (64 to 72 atoms): 13 to 252 s each on 16 vCPUs (AMD EPYC).", "r²SCAN+rVV10 single point on a slab in our DFT code, with a search for lower electronic states, 2 runs (64 to 72 atoms): 79 to 133 s each on 16 vCPUs (AMD EPYC).", "optB88-vdW single point on a slab in our DFT code, with a search for lower electronic states, 2 runs (64 to 72 atoms): 22 to 53 s each on 16 vCPUs (AMD EPYC, Intel Xeon).", "RPBE single point on a slab in our DFT code, with a search for lower electronic states, 2 runs (64 to 72 atoms): 19 to 49 s each on 16 vCPUs (AMD EPYC).", "searches for saddles and their ends with a learned potential, and not DFT (72 atoms): 21 s on one shared H100.", "rev-vdW-DF2 force constants of an adsorbate by finite differences in our DFT code, 2 runs (72 atoms): 365 to 379 s each on 16 vCPUs (AMD EPYC)."]}